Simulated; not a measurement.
{"formula": "KMgAlSb2", "space_group": "C2/m", "property": "band gap", "method": {"name": "HSE06, without phonons or spin–orbit coupling, but for the values that name the coupling", "program": "dft", "known_error": "In our tests on 150 semiconductors to which it gave 1 to 4 eV, HSE06 missed the measured gap by 0.3 eV on average, and was up to about 1 eV too narrow in ionic ones."}, "notes": ["HSE06's band edges were sought on its k-mesh, at points where the ground state's bands lie at or near their edges, and where its own levels pointed to a narrower gap. So a place that symmetry doesn't fix is usually taken from those bands, and is only rough.", "The change that spin–orbit coupling makes to the gap is from HSE06 made self-consistent with it.", "In our tests on 16 gaps under 4 eV, HSE06 with the coupling was 0.2 eV narrower than measured on average, and it can be 1 eV narrower in an ionic crystal.", "Coordinates of k are in the reciprocal axes of the conventional cell."], "values": {"band_gap_eV": 1.36, "gap_type": "indirect", "valence_top_at": "near k = (0.56, 0, −0.22)", "conduction_bottom_at": "zone-boundary point k = (1, 0, 0)", "least_direct_gap_eV": 1.4, "least_direct_gap_at": "zone-boundary point k = (1, 0, 0)", "band_gap_with_spin_orbit_eV": 1.15, "least_direct_gap_with_spin_orbit_eV": 1.23}, "structure": {"cell": {"a": 14.619, "b": 4.457, "c": 11.337, "beta": 122.9}, "sites": [["K", "4i", 0.177, 0, 0.1344], ["Mg", "4i", 0.3553, 0, 0.5819], ["Al", "4i", 0.0374, 0, 0.6894], ["Sb", "4i", 0.1582, 0, 0.576], ["Sb", "4i", 0.4439, 0, 0.1606]], "relaxed_in": "r²SCAN+rVV10", "starting_structure": "a calculated one from the Alexandria database"}, "ground_state": {"method": "r²SCAN+rVV10", "program": "dft", "energy_above_hull_meV_per_atom": 54, "band_gap_eV": 1.14, "band_gap_with_spin_orbit_eV": 0.97, "magnetic_order": "none"}, "run_times": {"this_property": ["HSE06 single point with band energies, 2 runs (10 atoms): 9 s (24 k-points, bands at 1 k-point) and 15 s (60 k-points, bands at 6 k-points) on 16 vCPUs.", "HSE06+SOC single point with band energies (10 atoms, 24 k-points, bands at 1 k-point): 1.8 min on 16 vCPUs (Intel Xeon).", "Together these used 35 vCPU-minutes."]}}